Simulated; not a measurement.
{"formula": "FeTa4Te4", "space_group": "Pbam", "property": "magnetic moments under pressure", "method": {"name": "r²SCAN+rVV10, from cells of slightly less and more volume with the shape and atoms relaxed, at 0 K", "program": "dft", "known_error": "In our tests of r²SCAN on three strongly magnetic metals, the net moment's fall with pressure was within 12% of the measured one in two of them, but three times too small in YFe₂, and in 29 crystals whose d ln m/d ln V was 1 or more, another meta-GGA found no magnetic order in half, and typically differed by a factor of two in the rest."}, "notes": ["Its molecules, chains or layers are only weakly bound to one another, so the modulus, and any slope per GPa, is rough.", "The values leave out spin–orbit coupling.", "The remaining notes are on the crystal's structure and ground state.", "r²SCAN+rVV10 can give a metal moments that are too large, or that the real one lacks, and can choose the wrong order."], "caution": "Some of these results are doubtful; see the notes after them.", "structure": {"cell": {"a": 10.6, "b": 18.457, "c": 4.81}, "sites": [["Fe", "4e", 0, 0, 0.25], ["Ta", "4g", 0.0647, 0.118, 0], ["Ta", "4g", 0.2073, 0.9637, 0], ["Ta", "4h", 0.1005, 0.8908, 0.5], ["Ta", "4h", 0.192, 0.0581, 0.5], ["Te", "4g", 0.1727, 0.8116, 0], ["Te", "4g", 0.1678, 0.6002, 0], ["Te", "4h", 0.1088, 0.2048, 0.5], ["Te", "4h", 0.1435, 0.4358, 0.5]], "relaxed_in": "r²SCAN+rVV10", "starting_structure": "a calculated one from the Materials Project"}, "values": {"log_moment_slope_with_log_volume": 0.34, "hydrostatic_bulk_modulus_GPa": 21.8}, "ground_state": {"method": "r²SCAN+rVV10", "program": "dft", "energy_above_hull_meV_per_atom": 0, "magnetic_order": "antiferromagnetic"}, "notes_on_the_results": {"notes": ["With 2% less and more volume (steps of 0.02 in ln V), and the shape and atoms relaxed, in the same magnetic order, the pressure changes by +0.49 and −0.38 GPa, which is a bulk modulus of 21.8 GPa. Each 1% of volume changes a by 0.44%, b by 0.51% and c by 0.06%.", "The integral of the spin density's size, which is 0.22 μB per atom, changes by −0.76% when squeezed and by +0.62% when stretched, so d ln m/d ln V is 0.34.", "Its elastic constants didn't settle whether the structure is mechanically stable, and these results are for it with its symmetry kept.", "The remaining notes are on the crystal's structure and ground state.", "Against the structure on which the magnetic orders were first compared, the lowest one's relaxation strains the crystal by up to 1.2% and shifts atoms by up to 0.05 Å."]}, "run_times": {"this_property": ["r²SCAN+rVV10 relaxation in a fixed cell, 6 runs (36 atoms, 96 k-points, spin-polarised): from 4.0 min to 13 min (both of those: 4 steps) on 16 vCPUs, summing to 51 min."]}}